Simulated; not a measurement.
{"formula": "FeInNpO6", "space_group": "P4_2nm", "property": "magnetic ground state among collinear orders", "method": {"name": "r²SCAN+U (U = 2.5 eV on Fe and 1 eV on Np)", "program": "dft", "known_error": "On oxides and halides with a U in our tests, it told rightly whether a magnet has a net moment or is an antiferromagnet in 158 of 184, missed measured ordered moments by 0.3 μB on average, and gave an order to 10 of 11 that really have none."}, "notes": ["The moments are spins alone, and a site's is that within a sphere whose radius is about 0.4 of its atom's shortest bond.", "A label such as O1 counts that element's sites, in the structure's order.", "The values with spin–orbit coupling rest on a further run, with no atom moved and the spins started along c. All the others leave it out. A small change in an actinide's spin doesn't show that the coupling matters little.", "The moments on neptunium are the spins alone, without the orbital moment, which opposes the spin and is usually as large or larger. The real moments on neptunium, and their order, may be quite different, or they may vanish.", "In our tests on oxides, the gap in r²SCAN with a U missed measured ones by 0.5 eV on average, and was about as often too wide as too narrow."], "caution": "Some of these results are doubtful; see the notes after them.", "structure": {"cell": {"a": 4.841, "c": 9.62}, "sites": [["Fe", "2a", 0, 0, 0], ["In", "2a", 0, 0, 0.3318], ["Np", "2a", 0, 0, 0.6653], ["O", "4c", 0.187, 0.187, 0.8348], ["O", "4c", 0.1968, 0.1968, 0.1572], ["O", "4c", 0.2039, 0.2039, 0.5065]], "relaxed_in": "r²SCAN+U (U = 2.5 eV on Fe and 1 eV on Np)", "starting_structure": "a calculated one from the Alexandria database"}, "values": {"magnetic_order": "ferromagnetic", "kind_of_order_is_decided_in_this_method": true, "net_moment_μB_per_formula_unit": 6.0, "magnetisation_T": 0.62, "site_moments_μB": {"Fe": 4.01, "Np": 1.17, "O1": 0.05, "O2": 0.04}, "with_spin_orbit": {"sizes_of_spin_moments_μB": {"Fe": 4.01, "Np": 1.08}, "net_spin_moment_μB_per_formula_unit": 5.94}, "without_it_on_the_same_k_points": {"sizes_of_spin_moments_μB": {"Fe": 4.01, "Np": 1.17}, "net_spin_moment_μB_per_formula_unit": 6.0}, "list_of_orders": [{"order": "parallel spins", "energy_meV_per_magnetic_atom": 0}, {"order": "spins opposed in half of the Fe–Np pairs at 3.22 Å, none at 3.77 Å and none of the Fe–Fe pairs at 4.84 Å", "energy_meV_per_magnetic_atom": 1.5}, {"order": "spins opposed in all of the Fe–Np pairs at 3.22 Å, none at 3.77 Å and none of the Fe–Fe pairs at 4.84 Å", "energy_meV_per_magnetic_atom": 2.9}, {"order": "Fe opposed to Np (spins opposed in all of the Fe–Np pairs at 3.22 Å, all at 3.77 Å and none of the Fe–Fe pairs at 4.84 Å)", "energy_meV_per_magnetic_atom": 41}]}, "ground_state": {"method": "r²SCAN+U", "program": "dft", "energy_above_hull_meV_per_atom": 17}, "notes_on_the_results": {"notes": ["By their coarse meshes of k-points, the list's energies can be several meV off.", "This is the lowest state found from 15 collinear starts. The list's distances and energies, per Fe or Np atom, are from rougher runs with fewer k-points, on the structure relaxed from parallel spins. With the full k-points, and relaxed only where that promised a gain, the best other state of short period (spins opposed in all of the Fe–Np pairs at 3.22 Å, none at 3.77 Å and none of Fe–Fe at 4.84 Å) lies 2.9 meV per Fe or Np atom higher. An order that turns over less often, as with two layers up and two down, or unevenly, as with one spin in four, lies closer to parallel spins, at +1.5 meV per Fe or Np atom with the full k-points, but isn't counted as the best other state. The list leaves out further states, from +14.5 up.", "The electrons with a U may settle in several states, and this is the lowest that a search found in this cell."]}}